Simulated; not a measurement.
{"title": "A matched pair for the selective deposition of Ru: Ru(tmm)(CO)₃, with Hthd as the inhibitor, on Ru(0001) and on SiOCH", "precursor": "Ru(tmm)(CO)₃ [tricarbonyl(trimethylenemethane)ruthenium]", "inhibitor": "Hthd [2,2,6,6-tetramethyl-3,5-heptanedione (enol)]", "co-reactant": "H₂ [hydrogen]", "series": ["Selective deposition: Ru(tmm)(CO)₃ [tricarbonyl(trimethylenemethane)ruthenium], after each inhibitor, on two surfaces. The first is bare Ru(0001), and the second is methylated amorphous SiO₂ (a model of SiOCH), with 2.8 Si–CH₃ and 1.4 OH per nm²"], "method": "Plane-wave PAW DFT, on periodic slabs. Learned potentials quenched any glass and proposed the poses and paths, and r²SCAN+rVV10 refined the lowest, so it gives the structures, bond lengths and charges. The other functionals' energies are single points on those structures, with hybrids only where the slab has a gap. A lower pose or path may exist, and only a few sorts of first reaction were searched. On a layer those were up to three sorts at what is left of the surface, and one attack on the inhibitor.", "known_errors": "Such calculations failed our test of whether they predict a measured selectivity. A kinetic rule, which we fixed beforehand, turned their energies into a call of growth on one surface, on the other, or with no selectivity. It was right for 22 of 50 published cases (44%), where always saying “no selectivity” is right for 25. Of the 25 selective cases it got 6 and had 3 backwards, and it called 9 of the other 25 selective. Where all the functionals agreed it was right for 19 of 38. On 24 further cases it got 11, as does that same guess. This tests the slabs, the energies and that rule together, and says nothing of any one energy's accuracy. The simpler comparisons of rates that are given here weren't tested themselves, and neither they nor the methods' agreement should be read as a forecast of whether or where a film grows. Each surface is one small, ideal patch, which is taken to stay as it is. A rate is that of the most reactive site that was found, however scarce, so a face with few such sites can seem as reactive as one with many. Steps, grain boundaries, dirt, later reactions, the precursor's decomposition in the gas and the growth of nuclei are left out, so a ratio of first steps' rates isn't a film's selectivity. This method's transition states missed our check against measurements: r²SCAN+rVV10 put 18 of 19, mostly of small molecules on silicon and metals, lower against the gas than experiments do, and was off by 0.38 eV on average (76% of their mean size, or 3.7 decades in a rate at 250 °C), and rev-vdW-DF2 by 0.30 eV (59%). A second check judged r²SCAN+rVV10's mean errors by pass marks that we fixed beforehand. Its measurements are mostly of small molecules, and its desorptions mostly of weakly bound ones, near 200 K. The 55 free-energy barriers to desorption from metals were 22% off, mostly too high, which passes, but is no better than guessing one value for all (rev-vdW-DF2 was 30% off, mostly too low, and misses). Without Au and Ag r²SCAN+rVV10's error is 32%, which would miss. The 31 on bare oxides and graphite were 18% off, which passes (rev-vdW-DF2 was 29% off, and misses). The 20 prefactors of desorption were 1.5 decades off, mostly too high, which only just passes, but is no better than guessing one value for all. The 16 free-energy barriers to a first reaction on metals were 26% off, mostly too low, which misses (rev-vdW-DF2 was 26% off, mostly too low, and misses). The 14 free-energy barriers to a layer's decomposition on metals were 51% off, mostly too high, which misses, and is no better than guessing one value for all (rev-vdW-DF2 was 50% off, and misses). The worst was four times too high, in a perfect layer that left its fragments no free site, and 3 more layers gave no value. The 10 chances that a precursor reacts at a collision were 4.2 decades off, too high in 8, which misses, and is no better than guessing one value for all (rev-vdW-DF2 was 4.0 decades off, too high in 8, and misses). About half of those references are our estimates from the dose that saturates a face, whereas the calculation is for its best site. The 12 chances that H₂ or CH₄ reacts at a collision with a metal were 1.6 decades off, too high in 12, which passes (rev-vdW-DF2 was 1.0 decades off, too high in 10, and passes). The 43 full layers' densities were 27% off, which misses. On metals the outcome was right for 42 of 43 molecules that react on heating, and 18 of 27 that leave whole, which misses. Another 5 of its slowest cases hadn't ended. No rate was checked for a precursor of Mo, Ru or Hf, on a native oxide, or for any precursor on a layer. The SiOCH slab may not be in its lowest form. ", "definitions": "Energies are electronic ones, in eV, with no zero-point term. A binding energy, a top and a reaction energy count from the surface and the molecule apart, and are negative where they lie lower. A reaction's top is its highest saddle, or what stands in for one, and its products may lie higher still. Its barrier is that top above the whole molecule's bound state, as it's given. No barrier was searched between that state and the gas or a path's start, so the desorption barrier is taken as the binding's size. A reaction's values are those of the site where its path was followed, and its product may lie lower at another. A table of the fastest reaction's rates takes each method's own fastest at each temperature. But on a layer each reaction's way in from the gas was followed too, and gives the top where it's the harder step. A layer's loss counts from the intact layer, with any co-reactant apart. It's that of one of the better-held molecules, so a weaker one may go sooner, and the last ones later. A method that has no value for it is given r²SCAN+rVV10's in the fates. Those and the uptakes are a freshly dosed layer's, before any co-reactant. A star marks what is bound to the surface, and ·H a molecule or ligand that has taken up a hydrogen.", "rates": {"about": "Rates are by transition-state theory, from each named method's energies on r²SCAN+rVV10's structures, with a value for each temperature. The spread is the range of the methods' logarithms. rev-vdW-DF2 and optB88-vdW are close kin, so their agreement shows little. Gases are ideal, with their translation, rigid rotation, symmetry number and spin. Calculated vibrations are r²SCAN+rVV10's harmonic ones, of the whole molecule and of the surface's light atoms that it engages. A small imaginary one counts as real, and any under 50 cm⁻¹ is raised to that. Estimated vibrations come from a rule of ours, which turns a gas's rigid motions into soft vibrations and is fitted to calculated ones, so their prefactors are only typical ones. On 919 calculated states, most of them outside that fit, it misses the free energy's thermal part by 12% on average (about 13-fold in a rate at 280 °C), and by far more with bulky ligands, so it's shifted to match a like calculated state where there is one. For a bulky precursor that is bonded or reacting on an insulator's layer, that shift instead comes from fits of ours to how tightly its structure is held, made on about 4,000 calculated states. With each face left out in turn, they miss those states' thermal part by 5% on average (about threefold in a rate at 250 °C). They're less sure in the most crowded states, and at a top that is no saddle. On a conductor's layer the same fits are used, and are less sure, since they were made on insulators. They're corrected there by half of their mean miss on the clean face, for that precursor or else for others. Every site is taken to cover 0.2 nm², to match the calculated one, to ignore its neighbours and to trap each molecule that strikes it while it's empty. Desorption follows from that by detailed balance. “At once” marks a constant over kT/h, about 10¹³ s⁻¹, where this theory fails and no spread is given. A reaction's rate is how fast an unreacted site is converted for good, if that were its only reaction. A product can fall back until its by-product leaves, or until a further step uses it up, which is assumed to take a second. Only the time that a site spends unreacted is counted, so a rate can exceed that step's. A reaction with no barrier, whose product lies below the bound molecule, is taken straight from the gas, with no wait as that molecule, so its rate is an upper limit. A layer's group that leaves as a molecule counts as lost only once it's in the gas. An H atom that splits off an arriving molecule on a metal is assumed not to return. The rate includes the wait for a molecule, so it can't exceed the collisions, and methods that all reach that limit may still differ on the barrier. Tunnelling, other conformers and a weakly bound molecule's free gliding are left out, so the spread isn't the whole error. These are single steps on an ideal face, and not rates of growth.", "celsius": [150, 250, 350], "pressures_Pa": {"precursor": 10, "inhibitor": 100, "co-reactant": 100}}, "surfaces": {"Ru(0001)": {"is": "bare Ru(0001)", "work_function_eV": {"r²SCAN+rVV10": 5.15}}, "SiOCH": {"is": "methylated amorphous SiO₂ (a model of SiOCH), with 2.8 Si–CH₃ and 1.4 OH per nm²", "note": "This is one patch of 1.5 nm² of one glass, whose sites differ from each other and from other patches'. It has strained small rings, and hollows about 5 Å deep. Its methyls are all on top, where a real low-k film also has them inside, and often pores.", "slab's_band_edges_from_the_vacuum_eV": {"r²SCAN+rVV10": {"highest_filled": -7.73, "lowest_empty": -1.43}, "HSE06-D3(BJ)": {"highest_filled": -8.57, "lowest_empty": -1.24}}}}, "precursor_on_the_clean_surfaces": {"Ru(0001)": {"cell": "1.01 nm², 64 atoms before the gas, 3×3 k-points and 540 eV", "doubts": ["Some of these results are doubtful; see the notes after them."], "whole_molecule": {"held_by": "10 bonds between its C and the face's Ru, 3 bonds between its Ru and the face's Ru and 1 bond between its O and the face's Ru", "shortest_distances_Å": {"its C to the face's Ru": 2.0, "its Ru to the face's Ru": 2.66, "its O to the face's Ru": 2.19}, "its_most_stretched_bond": "Ru–C, by 61%", "bader_charge_of_the_bound_molecule_e": -1.39, "binding_energy_eV": {"r²SCAN+rVV10": -4.17, "rev-vdW-DF2": -3.54, "optB88-vdW": -3.2, "spread": "0.97 eV (23%)"}, "vibrations": "calculated", "desorption": {"log10_prefactor_per_second_at_250_C": 18.9, "log10_rate_constant_per_second": {"r²SCAN+rVV10": [-32.3, -22.5, -15.8], "rev-vdW-DF2": [-24.7, -16.3, -10.7], "optB88-vdW": [-20.7, -13.1, -8.0], "spread": [11.6, 9.4, 7.8]}}}, "fastest_reaction_by_r²SCAN+rVV10_at_250_C": {"equation": "Ru(tmm)(CO)₃ → C₇H₅O₃Ru* + H*, by C–H scission", "doubts": ["Its top is the highest structure on the lowest way through all that DFT's search calculated, and may be no true saddle.", "Some of these results are doubtful; see the notes after them."], "sort": "scission of one of its C–H bonds", "lengths_at_its_top_Å": {"C–H, parting": 1.57}, "bader_charge_of_the_gas's_atoms_at_its_end_e": -1.74, "barrier_eV": {"r²SCAN+rVV10": 0.26, "rev-vdW-DF2": 0.26, "optB88-vdW": 0.31, "spread": "0.05 eV (19%)"}, "top_eV": {"r²SCAN+rVV10": -3.91, "rev-vdW-DF2": -3.27, "optB88-vdW": -2.89, "spread": "1.02 eV (26%)"}, "reaction_energy_eV": {"r²SCAN+rVV10": -4.55, "rev-vdW-DF2": -3.88, "optB88-vdW": -3.49, "spread": "1.06 eV (23%)"}, "vibrations": "calculated", "log10_prefactor_per_second_at_250_C": 13.1, "notes_on_the_results": {"doubts": ["An approximate top stands in for its transition state, so its rate is rough."]}}, "log10_rate_of_the_fastest_reaction_per_site_per_second": {"r²SCAN+rVV10": [4.2, 4.2, 4.1], "rev-vdW-DF2": [4.2, 4.2, 4.1], "optB88-vdW": [4.2, 4.2, 4.1], "spread": [0.0, 0.0, 0.0]}, "other_reactions": [{"equation": "Ru(tmm)(CO)₃ → Ru(tmm)(CO)₂* + CO*", "doubts": ["Some of these results are doubtful; see the notes after them."], "r²SCAN+rVV10": {"reaction_energy_eV": -4.26}, "notes_on_the_results": {"doubts": ["At 250 °C its product mostly falls back.", "Its top has no imaginary vibration among the atoms that were moved, so it's very flat, or needs more of the face to move.", "Its reaction energy is that of a lower form of the product, to which no way was calculated."]}}], "notes_on_the_results": {"doubts": ["The bound molecule has a bond far longer than in the gas (Ru–C, by 61%), so it's only loosely called whole. Its binding, and the barriers that count from it, are those of a molecule that has already opened or partly come apart."]}}, "SiOCH": {"cell": "1.45 nm², 109 atoms before the gas, 1×1 k-points and 540 eV", "whole_molecule": {"held_by": "1 hydrogen bond between its O and the face's H", "shortest_distances_Å": {"its O to the face's H": 2.1}, "bader_charge_of_the_bound_molecule_e": 0.0, "binding_energy_eV": {"r²SCAN+rVV10": -0.62, "rev-vdW-DF2": -0.55, "optB88-vdW": -0.78, "HSE06-D3(BJ)": -0.7, "ωB97M-V": -0.64, "spread": "0.23 eV (37%)"}, "vibrations": "calculated", "desorption": {"log10_prefactor_per_second_at_250_C": 17.4, "log10_rate_constant_per_second": {"r²SCAN+rVV10": [11.4, 12.6, "at once"], "rev-vdW-DF2": [12.3, "at once", "at once"], "optB88-vdW": [9.5, 11.0, 12.0], "HSE06-D3(BJ)": [10.5, 11.8, 12.7], "ωB97M-V": [11.2, 12.4, "at once"], "spread": [2.8, null, null]}}}, "fastest_reaction_by_r²SCAN+rVV10_at_250_C": {"equation": "O–H* + Ru(tmm)(CO)₃ → O–Ru(CO)₃(tmm·H)*", "doubts": ["Some of these results are doubtful; see the notes after them."], "sort": "addition of the face's O–H to its tmm ligand and its Ru", "lengths_at_its_top_Å": {"O–H, parting": 0.99, "H–C, forming": 1.87, "Ru–O, forming": 2.7}, "bader_charge_of_the_gas's_atoms_at_its_end_e": 0.73, "barrier_eV": {"r²SCAN+rVV10": 1.07, "rev-vdW-DF2": 1.01, "optB88-vdW": 1.0, "HSE06-D3(BJ)": 1.14, "ωB97M-V": 1.27, "spread": "0.27 eV (25%)"}, "top_eV": {"r²SCAN+rVV10": 0.46, "rev-vdW-DF2": 0.47, "optB88-vdW": 0.22, "HSE06-D3(BJ)": 0.44, "ωB97M-V": 0.63, "spread": "0.41 eV (89%)"}, "reaction_energy_eV": {"r²SCAN+rVV10": -0.94, "rev-vdW-DF2": -0.77, "optB88-vdW": -1.09, "HSE06-D3(BJ)": -0.95, "ωB97M-V": -1.05, "spread": "0.32 eV (34%)"}, "vibrations": "calculated", "log10_prefactor_per_second_at_250_C": 13.0, "notes_on_the_results": {"doubts": ["By r²SCAN+rVV10 at 250 °C its product mostly falls back, so its rate rests on the assumed further step, and would be higher if that is quicker.", "Its saddle is very loose, or another motion's.", "Its reaction energy is that of a lower form of the product, to which no way was calculated."]}}, "log10_rate_of_the_fastest_reaction_per_site_per_second": {"r²SCAN+rVV10": [-6.7, -6.1, -7.2], "rev-vdW-DF2": [-6.9, -7.6, -8.6], "optB88-vdW": [-4.0, -4.6, -6.1], "HSE06-D3(BJ)": [-6.5, -6.0, -7.2], "ωB97M-V": [-8.8, -7.3, -6.6], "spread": [4.8, 3.0, 2.5]}, "other_reactions": [{"equation": "Ru(tmm)(CO)₃ → Ru(tmm)(CO)₂* + CO", "r²SCAN+rVV10": {"reaction_energy_with_the_by_product_in_the_gas_eV": 1.17}}]}}, "inhibitor_on_the_clean_surfaces": {"Ru(0001)": {"cell": "1.57 nm², 100 atoms before the gas, 3×3 k-points and 540 eV", "whole_molecule": {"held_by": "3 bonds between its C and the face's Ru and 2 bonds between its O and the face's Ru", "shortest_distances_Å": {"its C to the face's Ru": 2.15, "its O to the face's Ru": 2.03}, "its_most_stretched_bond": "C–O, by 11%", "bader_charge_of_the_bound_molecule_e": -0.77, "binding_energy_eV": {"r²SCAN+rVV10": -2.46, "rev-vdW-DF2": -1.9, "optB88-vdW": -1.85, "spread": "0.61 eV (25%)"}, "vibrations": "calculated", "desorption": {"log10_prefactor_per_second_at_250_C": 20.3, "log10_rate_constant_per_second": {"r²SCAN+rVV10": [-10.0, -4.2, -0.3], "rev-vdW-DF2": [-3.3, 1.2, 4.3], "optB88-vdW": [-2.8, 1.7, 4.7], "spread": [7.2, 5.9, 5.0]}}}, "fastest_reaction_by_r²SCAN+rVV10_at_250_C": {"equation": "Hthd → C₁₁H₁₉O₂* + H*, by C–H scission", "doubts": ["Some of these results are doubtful; see the notes after them."], "sort": "scission of one of its C–H bonds", "lengths_at_its_top_Å": {"C–H, parting": 1.57}, "bader_charge_of_the_gas's_atoms_at_its_end_e": -1.23, "barrier_eV": {"r²SCAN+rVV10": 0.51, "rev-vdW-DF2": 0.46, "optB88-vdW": 0.55, "spread": "0.09 eV (18%)"}, "top_eV": {"r²SCAN+rVV10": -1.95, "rev-vdW-DF2": -1.43, "optB88-vdW": -1.3, "spread": "0.65 eV (33%)"}, "vibrations": "calculated", "log10_prefactor_per_second_at_250_C": 13.1, "notes_on_the_results": {"doubts": ["By r²SCAN+rVV10 at 250 °C its H could return within a second, so its rate holds only if that H is carried off.", "Its reaction energy is that of a lower form of the product, to which no way was calculated."]}}, "log10_rate_of_the_fastest_reaction_per_site_per_second": {"r²SCAN+rVV10": [5.3, 5.2, 5.2], "rev-vdW-DF2": [5.3, 5.2, 5.2], "optB88-vdW": [5.3, 5.2, 5.2], "spread": [0.0, 0.0, 0.0]}, "other_reactions": [{"equation": "Hthd → thd* + H*, by O–H scission", "doubts": ["Some of these results are doubtful; see the notes after them."], "notes_on_the_results": {"doubts": ["Its reaction energy is that of a lower form of the product, to which no way was calculated."]}}]}, "SiOCH": {"cell": "1.45 nm², 109 atoms before the gas, 1×1 k-points and 540 eV", "whole_molecule": {"held_by": "1 hydrogen bond between its O and the face's H", "shortest_distances_Å": {"its O to the face's H": 1.66}, "bader_charge_of_the_bound_molecule_e": 0.04, "binding_energy_eV": {"r²SCAN+rVV10": -1.08, "rev-vdW-DF2": -1.0, "optB88-vdW": -1.36, "HSE06-D3(BJ)": -1.16, "ωB97M-V": -1.15, "spread": "0.36 eV (33%)"}, "vibrations": "calculated", "desorption": {"log10_prefactor_per_second_at_250_C": 18.8, "log10_rate_constant_per_second": {"r²SCAN+rVV10": [7.3, 9.5, 11.0], "rev-vdW-DF2": [8.2, 10.3, 11.6], "optB88-vdW": [4.0, 6.8, 8.7], "HSE06-D3(BJ)": [6.4, 8.8, 10.4], "ωB97M-V": [6.5, 8.8, 10.4], "spread": [4.2, 3.5, 2.9]}}}, "fastest_reaction_by_r²SCAN+rVV10_at_250_C": {"equation": "OH* + Hthd → thd* + H₂O", "doubts": ["Some of these results are doubtful; see the notes after them."], "sort": "condensation of its O–H with the face's O–H group", "lengths_at_its_top_Å": {"O–H, parting": 1.81, "Si–O, parting": 2.0, "H–O, forming": 0.98, "Si–O, forming": 1.77}, "barrier_eV": {"r²SCAN+rVV10": 1.85, "rev-vdW-DF2": 1.93, "optB88-vdW": 1.96, "HSE06-D3(BJ)": 2.02, "ωB97M-V": 1.79, "spread": "0.23 eV (12%)"}, "top_eV": {"r²SCAN+rVV10": 0.77, "rev-vdW-DF2": 0.93, "optB88-vdW": 0.61, "HSE06-D3(BJ)": 0.86, "ωB97M-V": 0.64, "spread": "0.32 eV (42%)"}, "reaction_energy_with_the_by_product_in_the_gas_eV": {"r²SCAN+rVV10": -0.09, "rev-vdW-DF2": -0.03, "optB88-vdW": -0.35, "HSE06-D3(BJ)": -0.2, "ωB97M-V": -0.27, "spread": "0.32 eV"}, "vibrations": "calculated", "log10_prefactor_per_second_at_250_C": 11.8, "notes_on_the_results": {"doubts": ["Its saddle is that of one stage of the reaction, and wasn't joined to the reactants and the product, so a higher one may lie on the way."]}}, "log10_rate_of_the_fastest_reaction_per_site_per_second": {"r²SCAN+rVV10": [-12.7, -10.6, -9.3], "rev-vdW-DF2": [-14.5, -12.1, -10.5], "optB88-vdW": [-12.0, -9.0, -7.9], "HSE06-D3(BJ)": [-13.8, -11.5, -10.0], "ωB97M-V": [-11.1, -9.4, -8.2], "spread": [3.4, 3.1, 2.6]}, "other_reactions": [{"equation": "Hthd → thd* + H*, by O–H scission, opening one of the face's Si–O bonds", "notes_on_the_results": {"doubts": ["At 250 °C its product mostly falls back."]}}]}}, "inhibitor_layers": {"Ru(0001)": {"form": "a layer of C₁₁H₁₉O₂ from Hthd, held by C–Ru and O–Ru bonds (Hthd → C₁₁H₁₉O₂* + ½ H₂)", "molecules_in_the_cell": 3, "molecules_per_nm2": 1.9, "height_Å": 5.8, "bonds_to_the_face": {"O–Ru": {"for_each_molecule": 2.0, "mean_Å": 2.11}, "C–Ru": {"for_each_molecule": 2.0, "mean_Å": 2.19}}, "share_of_the_face_hidden_from_above": 0.95, "widest_opening_from_above_Å": 2.0, "widest_opening_with_one_missing_Å": 4.9, "energy_of_adding_the_first_eV": {"r²SCAN+rVV10": -2.43, "rev-vdW-DF2": -1.93, "optB88-vdW": -1.91, "spread": "0.52 eV (21%)"}, "loss_by_H₂": {"equation": "C₁₁H₁₉O₂* + H₂ → Hthd + H*", "doubts": ["Some of these results are doubtful; see the notes after them."], "top_eV": {"r²SCAN+rVV10": -0.11, "rev-vdW-DF2": 0.04, "optB88-vdW": 0.29, "spread": "0.40 eV (364%)"}, "note": "In r²SCAN+rVV10 its top is crossed far faster than this, and the rate is set by the escape of what leaves.", "reaction_energy_with_the_by_product_adsorbed_eV": {"r²SCAN+rVV10": -0.93, "rev-vdW-DF2": -0.74, "optB88-vdW": -0.55, "spread": "0.38 eV (41%)"}, "reaction_energy_with_the_by_product_in_the_gas_eV": {"r²SCAN+rVV10": 0.88, "rev-vdW-DF2": 0.47, "optB88-vdW": 0.84, "spread": "0.41 eV (47%)"}, "the_same_with_the_product_settled_to_a_lower_form_which_the_rates_do_not_use_eV": {"r²SCAN+rVV10": 0.68, "rev-vdW-DF2": 0.28, "optB88-vdW": 0.65, "spread": "0.40 eV (59%)"}, "vibrations": "calculated", "notes_on_the_results": {"doubts": ["The layer is crowded, in that its weakest molecule gains 1.6 eV less than a lone one in r²SCAN+rVV10. Any one molecule's loss can relieve that, so a fast loss may only thin the layer."]}}}, "SiOCH": {"no_layer": "No layer was built, since by r²SCAN+rVV10 the whole molecule leaves within a second even at 100 °C, and no reaction that was found would leave a lasting product within an hour at 1 kPa and up to 400 °C."}}, "precursor_on_a_full_layer": {"Ru(0001)": {"cell": "1.57 nm², with 196 atoms in the slab and its layer, 2×2 k-points and a cutoff of 540 eV", "not_searched": ["The products of scission of its Ru–CO bond didn't keep their bonds as DFT relaxed them."], "whole_molecule": {"held_by": "no bond or hydrogen bond, going by distances", "shortest_distances_Å": {"its H to an inhibitor's C": 2.67}, "height_of_its_Ru_above_the_undisturbed_layer's_highest_heavy_atom_Å": 2.3, "bader_charge_of_the_bound_molecule_e": -0.01, "binding_energy_eV": {"r²SCAN+rVV10": -0.6, "rev-vdW-DF2": -0.46, "optB88-vdW": -0.73, "spread": "0.27 eV (45%)"}, "vibrations": "estimated", "desorption": {"log10_prefactor_per_second_at_250_C": 17.6, "log10_rate_constant_per_second": {"r²SCAN+rVV10": [11.8, 12.9, "at once"], "rev-vdW-DF2": ["at once", "at once", "at once"], "optB88-vdW": [10.1, 11.6, 12.5]}}}, "fastest_reaction_by_r²SCAN+rVV10_at_250_C": {"equation": "[C₁₁H₁₉O₂]* + Ru(tmm)(CO)₃ → [C₁₁H₁₉O₂]Ru(tmm)(CO)₂* + CO, where the inhibitor's group is in square brackets", "doubts": ["Some of these results are doubtful; see the notes after them."], "sort": "an attack at a lone pair of the inhibitor's O", "lengths_at_its_top_Å": {"Ru–C, parting": 2.77, "Ru–O, forming": 2.77}, "barrier_eV": {"r²SCAN+rVV10": 2.26, "rev-vdW-DF2": 2.04, "optB88-vdW": 1.95, "spread": "0.31 eV (14%)"}, "top_eV": {"r²SCAN+rVV10": 1.66, "rev-vdW-DF2": 1.58, "optB88-vdW": 1.22, "spread": "0.44 eV (27%)"}, "reaction_energy_with_the_by_product_in_the_gas_eV": {"r²SCAN+rVV10": 1.79, "rev-vdW-DF2": 1.69, "optB88-vdW": 1.25, "spread": "0.54 eV (30%)"}, "desorption_barrier_of_the_by_product_eV": {"r²SCAN+rVV10": 0.23, "rev-vdW-DF2": 0.2, "optB88-vdW": 0.27, "spread": "0.07 eV (30%)"}, "vibrations": "estimated", "log10_prefactor_per_second_at_250_C": 13.0, "notes_on_the_results": {"doubts": ["Its saddle wasn't followed down to the reactants and the products."]}}, "log10_rate_of_the_fastest_reaction_per_site_per_second": {"r²SCAN+rVV10": [-20.1, -16.4, -13.8], "rev-vdW-DF2": [-19.1, -15.6, -13.2], "optB88-vdW": [-14.8, -12.1, -10.2], "spread": [5.3, 4.3, 3.6]}}}, "precursor_on_a_layer_with_one_molecule_missing": {"Ru(0001)": {"cell": "1.57 nm², with 164 atoms in the slab and its layer, 2×2 k-points and a cutoff of 540 eV", "not_searched": ["No further reaction was searched, since in the learned potential the precursor reacts freely with the face itself."], "whole_molecule": {"held_by": "bonding of its C to the face's Ru", "shortest_distances_Å": {"its C to the face's Ru": 2.4}, "height_of_its_Ru_above_the_undisturbed_layer's_highest_heavy_atom_Å": -0.7, "bader_charge_of_the_bound_molecule_e": -0.2, "binding_energy_eV": {"r²SCAN+rVV10": -1.24, "rev-vdW-DF2": -0.98, "optB88-vdW": -1.19, "spread": "0.26 eV (21%)"}, "vibrations": "estimated", "desorption": {"log10_prefactor_per_second_at_250_C": 18.0, "log10_rate_constant_per_second": {"r²SCAN+rVV10": [3.4, 6.2, 8.1], "rev-vdW-DF2": [6.5, 8.7, 10.2], "optB88-vdW": [4.0, 6.7, 8.5], "spread": [3.1, 2.5, 2.1]}}}, "fastest_reaction_by_r²SCAN+rVV10_at_250_C": {"equation": "Ru(tmm)(CO)₃ → Ru(tmm)(CO)₂* + CO*", "doubts": ["Some of these results are doubtful; see the notes after them."], "sort": "scission of its Ru–CO bond", "lengths_at_its_top_Å": {"Ru–C, parting": 2.39}, "barrier_eV": "Its top lies below the bound state that is given.", "top_eV": {"r²SCAN+rVV10": -4.0, "rev-vdW-DF2": -3.37, "optB88-vdW": -3.44, "spread": "0.63 eV (16%)"}, "reaction_energy_eV": {"r²SCAN+rVV10": -4.27, "rev-vdW-DF2": -3.67, "optB88-vdW": -3.67, "spread": "0.60 eV (14%)"}, "vibrations": "estimated", "notes_on_the_results": {"doubts": ["The search moved inhibitors by up to 1.6 Å across the face, and the energies include that. No barrier to those moves was calculated, so the layer may block more than this shows."]}}, "log10_rate_of_the_fastest_reaction_per_site_per_second": {"r²SCAN+rVV10": [4.2, 4.2, 4.1], "rev-vdW-DF2": [4.2, 4.2, 4.1], "optB88-vdW": [4.2, 4.2, 4.1], "spread": [0.0, 0.0, 0.0]}, "other_reactions": [{"equation": "Ru(tmm)(CO)₃ → its products* (Ru–C parted)", "doubts": ["Some of these results are doubtful; see the notes after them."], "r²SCAN+rVV10": {"reaction_energy_eV": -4.56}, "notes_on_the_results": {"doubts": ["No barrier was found.", "That nothing hinders its way from the gas is the learned potential's finding alone.", "The search moved inhibitors by up to 2.1 Å across the face, and the energies include that. No barrier to those moves was calculated, so the layer may block more than this shows."]}}]}}, "comparison": {"about": "These are calculated steps on ideal slabs, and no forecast of whether or where a film grows, even where the methods agree. A rule that we built on such steps called 22 of 50 published cases of selective deposition rightly (44%), where always saying “no selectivity” gets 25. What follows comes from the same states as the rates above. The precursor's uptake is how often an empty site gains it for at least a second. Where the bound molecule stays that long, every collision is assumed to count, less any that a calculated saddle before that state turns back. Otherwise it's the collisions times the chance of its likeliest reaction that leaves its central atom there. It has a range where a product can fall back or carry that atom off, or where the whole molecule, if it ignored its neighbours, would fill most sites but leaves within a second, as the further step that uses that state up takes a second or no time. Where r²SCAN+rVV10 has a by-product leave within that second, its calculated exit is the further step, and gives no range. By our own criterion the inhibitor stays where a lone molecule takes the layer's form within 100 s at 100 Pa, and then can't return to the gas within a second. A form that loses an H to a metal, or an acidic one to a bare metallic nitride's N or a metal's adsorbed O (whose hop to the metal is assumed), stays instead unless it's over 0.2 eV uphill in free energy, with that H adsorbed or gone as H₂ at 0.1 Pa, and always where we lack the H's energy. The layer is then taken to be complete, unless heat removes one of its molecules, or takes one over the top of a scission on a metal (other than a β hydrogen's), within a second, which may only thin it, and the precursor then has no rate. Nor has it where a form that wouldn't last crosses such a top, or loses one of two fragments other than H, sooner than it returns to the gas. Otherwise, where no form stays the surface is taken to be clean, though a few molecules may still break there, and where only another form does, whose layer wasn't calculated, the precursor has no rate. A layer is full by our own cut-off on what a further molecule gains, and a missing molecule's site is as it was before the inhibitor came. Further bonds, cross-links and reactions of a molecule's leftover ligands are left out, and only a few sorts of loss were searched. A form that has given off a by-product is assumed not to return, though on a hydroxylated oxide it might, by taking a neighbouring OH's proton.", "the_inhibitor's_fate": {"Ru(0001)": {"note": "These leave out its decomposition, which has no calculated rate.", "r²SCAN+rVV10": ["stays unless it decomposes", "stays but may not fill its layer", "stays but may not fill its layer"], "rev-vdW-DF2": ["stays but may not fill its layer", "stays but may not fill its layer", "stays but may not fill its layer"], "optB88-vdW": ["stays unless it decomposes", "stays but may not fill its layer", "stays but may not fill its layer"]}, "SiOCH": {"r²SCAN+rVV10": ["reacts too slowly to stay", "reacts too slowly to stay", "reacts too slowly to stay"], "rev-vdW-DF2": ["reacts too slowly to stay", "reacts too slowly to stay", "reacts too slowly to stay"], "optB88-vdW": ["reacts too slowly to stay", "reacts too slowly to stay", "reacts too slowly to stay"], "HSE06-D3(BJ)": ["reacts too slowly to stay", "reacts too slowly to stay", "reacts too slowly to stay"], "ωB97M-V": ["reacts too slowly to stay", "reacts too slowly to stay", "reacts too slowly to stay"]}}, "log10_of_the_precursor's_uptake_on_Ru(0001)_over_that_on_SiOCH": {"without the inhibitor": {"r²SCAN+rVV10": [11.0, 10.3, "8.9 to 11.4"], "rev-vdW-DF2": [11.2, "9.9 to 11.8", "9.0 to 12.7"], "optB88-vdW": [8.2, "7.5 to 8.8", "7.0 to 10.2"], "spread": [3.0, 3.0, 2.5]}}, "at_250_C": {"without the inhibitor": "By r²SCAN+rVV10, on Ru(0001) the precursor binds by 4.2 eV and stays, and is assumed to be taken up at every collision, which is an upper limit, as any barrier on its way in is left out. On Ru(0001) its bound state already has a bond far longer than in the gas, and so is partly reacted. On SiOCH the precursor is taken up by reacting (O–H* + Ru(tmm)(CO)₃ → O–Ru(CO)₃(tmm·H)*), at about 10^-6 s⁻¹. On SiOCH that reaction may have an easier way than the one that is given, so the rate may be too low. Its calculated uptake is at least tenfold faster on Ru(0001) by all 3 methods."}}, "run_times": {"about": "Measured hours of all the calculations that this pair draws on, most of which other records share. A card is a GPU.", "programs": ["dft", "dft", "PET-MAD-S 1.6.0", "dft-python", "simple-dftd3 1.7"], "r²SCAN+rVV10": {"core_hours": 2531.74}, "rev-vdW-DF2": {"core_hours": 263.31}, "optB88-vdW": {"core_hours": 233.34}, "HSE06-D3(BJ)": {"core_hours": 1.91, "card_hours": 0.08}, "ωB97M-V": {"core_hours": 4.52, "card_hours": 0.18}, "searches, and other runs": {"core_hours": 604.42, "card_hours": 0.24}}}